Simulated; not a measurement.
{"formula": "BaPdV2O8", "space_group": "P-3", "property": "infrared spectrum", "method": {"name": "r²SCAN, from the harmonic vibrations at Γ and the Born charges", "program": "dft", "known_error": "In our tests of r²SCAN on 200 measured infrared and Raman lines of 41 crystals, half of the frequencies were within 1.6% and nine in ten within 7%, soft ones worst, but no intensity was compared with a measurement."}, "notes": ["By symmetry, the optical modes are 5Ag + 5Eg, seen in Raman spectra alone; and 6Au + 6Eu, seen in infrared spectra alone.", "Only a few kinds of bond are examined in naming a mode's motion, so it may also stretch others.", "The lines are at their harmonic, transverse frequencies. Stability away from Γ wasn't calculated. Intensities are areas, averaged over directions and for a mole of the formula as it's written. A relative one has the largest as 100, and is null where symmetry forbids the line. Brackets give the direction of the field that is absorbed. Only the main shares of the kinetic energy are given.", "The remaining notes are on the crystal's structure and ground state.", "In our tests on thirteen oxides of pentavalent V, the gap in r²SCAN was from 13% narrower than the measured one to 30% wider, and more often wider."], "values": {"infrared_active_lines": 12, "strongest_line_cm-1": 716, "its_intensity_km_per_mol": 10274, "total_intensity_km_per_mol": 13745, "highest_polar_longitudinal_frequency_cm-1": 954, "lines": [{"frequency_cm-1": 78, "symmetry": "Eu (⊥ c)", "relative_intensity": 1, "raman_active": false, "kinetic_energy": "Ba 71%"}, {"frequency_cm-1": 110, "symmetry": "Eg", "relative_intensity": null, "raman_active": true, "kinetic_energy": "O 78%, V 22%"}, {"frequency_cm-1": 119, "symmetry": "Au (∥ c)", "relative_intensity": 1, "raman_active": false, "kinetic_energy": "Ba 71%"}, {"frequency_cm-1": 162, "symmetry": "Ag", "relative_intensity": null, "raman_active": true, "kinetic_energy": "V 52%, O 48%", "motion": "shifts VO₄ groups"}, {"frequency_cm-1": 180, "symmetry": "Eu (⊥ c)", "relative_intensity": 0, "raman_active": false, "kinetic_energy": "O 95%", "motion": "turns VO₄ groups"}, {"frequency_cm-1": 227, "symmetry": "Eg", "relative_intensity": null, "raman_active": true, "kinetic_energy": "O 79%, V 21%"}, {"frequency_cm-1": 245, "symmetry": "Au (∥ c)", "relative_intensity": 0, "raman_active": false, "kinetic_energy": "O 39%, Pd 34%, V 27%"}, {"frequency_cm-1": 278, "symmetry": "Eu (⊥ c)", "relative_intensity": 3, "raman_active": false, "kinetic_energy": "O 56%, Pd 34%"}, {"frequency_cm-1": 310, "symmetry": "Au (∥ c)", "relative_intensity": 0, "raman_active": false, "kinetic_energy": "O 88%", "motion": "turns VO₄ groups"}, {"frequency_cm-1": 332, "symmetry": "Ag", "relative_intensity": null, "raman_active": true, "kinetic_energy": "O 83%, V 17%", "motion": "turns VO₄ groups"}, {"frequency_cm-1": 353, "symmetry": "Eg", "relative_intensity": null, "raman_active": true, "kinetic_energy": "O 91%", "motion": "bends VO₄ groups"}, {"frequency_cm-1": 357, "symmetry": "Eu (⊥ c)", "relative_intensity": 1, "raman_active": false, "kinetic_energy": "O 73%, V 19%", "motion": "bends VO₄ groups"}, {"frequency_cm-1": 369, "symmetry": "Ag", "relative_intensity": null, "raman_active": true, "kinetic_energy": "O 99%", "motion": "bends VO₄ groups"}, {"frequency_cm-1": 464, "symmetry": "Au (∥ c)", "relative_intensity": 0, "raman_active": false, "kinetic_energy": "O 66%, Pd 33%"}, {"frequency_cm-1": 470, "symmetry": "Eg", "relative_intensity": null, "raman_active": true, "kinetic_energy": "O 74%, V 26%", "motion": "bends VO₄ groups"}, {"frequency_cm-1": 506, "symmetry": "Eu (⊥ c)", "relative_intensity": 0, "raman_active": false, "kinetic_energy": "O 65%, Pd 19%, V 16%", "motion": "bends VO₄ groups"}, {"frequency_cm-1": 716, "symmetry": "Eu (⊥ c)", "relative_intensity": 100, "raman_active": false, "kinetic_energy": "O 72%, V 27%", "motion": "stretches V–O antisymmetrically"}, {"frequency_cm-1": 820, "symmetry": "Au (∥ c)", "relative_intensity": 20, "raman_active": false, "kinetic_energy": "O 80%, V 18%", "motion": "stretches V–O"}, {"frequency_cm-1": 832, "symmetry": "Eg", "relative_intensity": null, "raman_active": true, "kinetic_energy": "O 78%, V 22%", "motion": "stretches V–O antisymmetrically"}, {"frequency_cm-1": 876, "symmetry": "Ag", "relative_intensity": null, "raman_active": true, "kinetic_energy": "O 98%", "motion": "stretches V–O"}, {"frequency_cm-1": 908, "symmetry": "Au (∥ c)", "relative_intensity": 5, "raman_active": false, "kinetic_energy": "O 87%", "motion": "stretches V–O"}, {"frequency_cm-1": 943, "symmetry": "Ag", "relative_intensity": null, "raman_active": true, "kinetic_energy": "O 72%, V 28%", "motion": "stretches V–O antisymmetrically"}]}, "structure": {"cell": {"a": 5.148, "c": 7.414}, "sites": [["Ba", "1a", 0, 0, 0], ["Pd", "1b", 0, 0, 0.5], ["V", "2d", "1/3", "2/3", 0.2785], ["O", "2d", "1/3", "2/3", 0.0553], ["O", "6g", 0.0368, 0.3176, 0.3366]], "relaxed_in": "r²SCAN", "starting_structure": "a calculated one from the Alexandria database"}, "ground_state": {"method": "r²SCAN", "program": "dft", "energy_above_hull_meV_per_atom": 23, "magnetic_order": "none"}, "notes_on_the_results": {"notes": ["The Born charges, as means over directions and each element's atoms, are 2.88 for Ba, 3.66 for Pd, 4.61 for V and −1.97 for O. A line's dipole needn't follow from the mean Born charges, since their principal values run from 2.70 to 4.14 for Pd, from 3.37 to 5.22 for V and from −4.84 to −0.57 for O."]}, "run_times": {"this_property": ["r²SCAN DFPT Γ-point phonons, permittivity and Born charges with their ground state (12 atoms, 81 k-points, further k-points of its own for the field's response): 24 s on 16 vCPUs (Intel Xeon)."]}}